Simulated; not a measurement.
{"formula": "BiGa2Al(BO3)4", "space_group": "C2", "property": "relaxed structure and formation energy", "method": {"name": "r²SCAN", "program": "dft", "known_error": "On oxides and halides in our tests, it missed measured formation enthalpies by 0.07 eV per atom and volumes by 1% on average. Its competing phases and elements may have used any of our builds. Put on one zero, their energies agreed within 0.13 meV per atom in nine of ten, but about one magnetic run in fifty ended in another state."}, "notes": ["A learned potential took the relaxation's first steps, and DFT finished it. No distortion of lower symmetry was looked for, except any that an order of spins or orbitals brings, so the crystal may be unstable against one.", "The values with spin–orbit coupling rest on a further run, with no atom moved. All the others leave it out. In our tests on four compounds of Pb, formation energies lay 0.12 eV per atom below measured enthalpies on average without the coupling, and 0.03 below with it.", "The hull is built from a list of measured and predicted phases of these elements, in the same method. Most of those were relaxed by a learned potential and then loosely by DFT, which in a few left the potential's cell as it was.", "Without spin–orbit coupling, which lowers free atoms of Tl, Pb, Bi and Po, the cohesive energy is too high.", "A label such as B1 counts that element's sites, in the structure's order.", "Our list of phases has no other structure of this formula, so none was compared.", "The relaxed crystal is itself among the listed phases, one from the Materials Project.", "With spin–orbit coupling a gap in r²SCAN is usually too narrow, so it needn't be nearer the real one than the gap without."], "values": {"formation_energy_eV_per_atom": -2.411, "energy_above_hull_meV_per_atom": 8, "cohesive_energy_eV_per_atom": 5.93, "band_gap_eV": 4.57, "gap_is_direct": false, "least_direct_gap_eV": 4.75, "density_g_per_cm3": 5.3, "volume_Å3_per_atom": 9.57, "magnetic_order": "none", "formation_energy_with_spin_orbit_eV_per_atom": -2.383, "band_gap_with_spin_orbit_eV": 3.55, "least_direct_gap_with_spin_orbit_eV": 3.58, "dimensions_of_bonding": 3, "is_polar": true, "nearest_neighbours_Å": {"B–O": 1.36, "Al–O": 1.88, "Ga–O": 1.92, "Bi–O": 2.37}, "neighbours": {"Bi": "6 O (4 at 2.37 and 2 at 2.41 Å) [distorted BiO₆ trigonal prism]", "Ga": "6 O at 1.92 to 2.02 Å [GaO₆ octahedron, angles 77 to 98°]", "Al": "6 O (2 at 1.88, 2 at 1.94 and 2 at 1.95 Å) [AlO₆ octahedron, angles 79 to 96°]", "B1, B2 and B3": "3 O at 1.36 to 1.39 Å", "O1 and O2": "1 B at 1.37 to 1.38 Å and 2 Ga at 1.99 Å", "O3 and O7": "1 B at 1.38 to 1.39 Å, 1 Al at 1.94 to 1.95 Å and 1 Ga at 2.00 to 2.02 Å", "O4 and O5": "1 B at 1.36 to 1.37 Å, 1 Ga at 1.92 Å (B–O–Ga 134°) and 1 Bi at 2.37 Å", "O6": "1 B at 1.37 Å, 1 Al at 1.88 Å (B–O–Al 137°) and 1 Bi at 2.41 Å"}, "shortest_distances_of_other_pairs_Å": {"Ga–Al": 3.07, "Ga–Ga": 3.1, "Bi–Al": 3.71, "Bi–Ga": 3.72}, "lowest_mixture_of_other_formulas": [{"formula": "BiB3O6", "space_group": "Pca2_1", "share_of_atoms": 0.333, "formation_energy_eV_per_atom": -2.307, "structure_is_from": "the Materials Project"}, {"formula": "BiAl3(BO3)4", "space_group": "R32", "share_of_atoms": 0.333, "formation_energy_eV_per_atom": -2.733, "structure_is_from": "the Materials Project"}, {"formula": "Ga2O3", "space_group": "C2/m", "share_of_atoms": 0.167, "formation_energy_eV_per_atom": -2.087, "structure_is_from": "the Materials Project"}, {"formula": "GaBO3", "space_group": "R-3c", "share_of_atoms": 0.167, "formation_energy_eV_per_atom": -2.343, "structure_is_from": "the Materials Project"}], "energy_above_that_mixture_meV_per_atom": 8}, "structure": {"cell": {"a": 7.351, "b": 9.45, "c": 6.007, "beta": 113.42}, "sites": [["Bi", "2a", 0, -0.0005, 0], ["Ga", "4c", 0.2248, 0.2219, 0.5557], ["Al", "2a", 0, 0.554, 0], ["B", "2b", 0, 0.4998, 0.5], ["B", "2b", 0, 0.9442, 0.5], ["B", "4c", 0.222, 0.2776, 0.0556], ["O", "2b", 0, 0.0896, 0.5], ["O", "2b", 0, 0.3535, 0.5], ["O", "4c", 0.0672, 0.5717, 0.3461], ["O", "4c", 0.0919, 0.8763, 0.3731], ["O", "4c", 0.1719, 0.2013, 0.2169], ["O", "4c", 0.1975, 0.421, 0.0286], ["O", "4c", 0.1999, 0.7031, 0.0842]], "relaxed_in": "r²SCAN", "before_relaxation": {"source": "a calculated one from the Materials Project", "space_group": "C2", "cell": {"a": 7.444, "b": 9.52, "c": 6.061, "beta": 113.02}, "sites": [["Bi", "2a", 0, 0, 0], ["Ga", "4c", 0.2247, 0.2218, 0.5557], ["Al", "2a", 0, 0.5545, 0], ["B", "2b", 0, 0.4998, 0.5], ["B", "2b", 0, 0.9434, 0.5], ["B", "4c", 0.2217, 0.2782, 0.0557], ["O", "2b", 0, 0.089, 0.5], ["O", "2b", 0, 0.3538, 0.5], ["O", "4c", 0.0667, 0.5714, 0.3456], ["O", "4c", 0.0909, 0.8761, 0.3719], ["O", "4c", 0.1704, 0.2015, 0.2154], ["O", "4c", 0.1979, 0.4216, 0.0291], ["O", "4c", 0.1991, 0.7035, 0.0829]]}}, "notes_on_the_results": {"notes": ["Through its 6 O, Bi shares corners with 4 Ga, 2 Al and 6 B. Through its 6 O, Ga shares edges with 1 Ga and 1 Al, and corners with 2 Bi and 6 B. Through its 6 O, Al shares edges with 2 Ga, and corners with 2 Bi and 6 B. Through its 3 O, B1 shares corners with 4 Ga and 2 Al. Through its 3 O, B2 shares corners with 2 Bi and 4 Ga. Through its 3 O, B3 shares corners with 2 Bi, 2 Ga and 2 Al.", "The formation energy is relative to rhombohedral Bi, α-Ga, fcc Al, α-rhombohedral B and O₂ molecules.", "No moments survive from a start with parallel spins.", "The band gap is indirect, from a point near k = (0.72, 0, −0.63) to the zone-boundary point k = (0.5, 0.5, −0.5). The least direct gap lies at a point near k = (0.58, 0.32, −0.54). Here k is in the reciprocal axes of the conventional cell.", "Without spin–orbit coupling, a wide gap in r²SCAN of an oxide of Bi is typically within about 10% of the measured edge of absorption."]}, "run_times": {"relaxation_and_ground_state": ["The learned potential PET-MAD, first guess at the structure, which DFT may not use (20 atoms): 11 s on 4 vCPUs (AMD EPYC).", "r²SCAN single point, 2 runs (20 atoms): 9 s (36 k-points) and 27 s (45 k-points, spin-polarised) on 4 vCPUs (AMD EPYC).", "r²SCAN single point (20 atoms, 200 k-points): 18 s on 16 vCPUs (AMD EPYC).", "r²SCAN relaxation (20 atoms, 45 k-points, 5 steps): 9 s on 16 vCPUs (AMD EPYC).", "r²SCAN single point with band energies, 2 runs (20 atoms, 45 k-points): 11 s (bands at 66 k-points) and 14 s (bands at 114 k-points) on 16 vCPUs (AMD EPYC).", "r²SCAN single point with band energies (20 atoms, 45 k-points, bands at 41 k-points): 17 s on 4 vCPUs (AMD EPYC).", "r²SCAN+SOC single point with band energies, 2 runs (20 atoms, 36 k-points): 20 s (bands at 13 k-points) and 21 s (with a search for the band edges over many further k-points) on 16 vCPUs (AMD EPYC).", "Together these used 29 vCPU-minutes."]}}